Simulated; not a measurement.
{"formula": "PtRhSnO6", "space_group": "P4_2nm", "property": "refractive index and optical absorption", "method": {"name": "r²SCAN by independent particles, moved to HSE06's gap, without excitons, local fields, phonons or spin–orbit coupling", "program": "dft", "known_error": "We have no test on magnets, and in our tests on 54 other crystals with direct gaps over 1.2 eV, it missed the refractive index measured below the gap by 3% on average."}, "notes": ["Spin–orbit coupling, which is left out, may change the gap and this spectrum.", "The onsets share the error of HSE06's gap. In our one test on a magnet of a 4d or 5d metal HSE06's gap was about 2 eV wider than the measured one, and in 44 magnetic insulators of 3d metals it missed by 0.7 eV on average.", "The remaining notes are on the crystal's structure and ground state.", "The magnetic orders were compared without spin–orbit coupling, which is strong on Rh, and can change which is lowest.", "r²SCAN can choose the wrong magnetic order, or give one to a crystal that really has none."], "caution": "Some of these results are doubtful; see the notes after them.", "structure": {"cell": {"a": 4.592, "c": 9.511}, "sites": [["Pt", "2a", 0, 0, 0], ["Rh", "2a", 0, 0, 0.3359], ["Sn", "2a", 0, 0, 0.6669], ["O", "4c", 0.1866, 0.1866, 0.1681], ["O", "4c", 0.1942, 0.1942, 0.4991], ["O", "4c", 0.1967, 0.1967, 0.8362]], "relaxed_in": "r²SCAN", "starting_structure": "a calculated one from the Alexandria database"}, "values": {"refractive_index_at_long_wavelengths": 3.26, "electronic_permittivity": 10.6, "refractive_index_at_589_nm": 1.83, "refractive_index_at_589_nm_by_polarisation": {"across c": 2.04, "along c": 1.34}, "birefringence_at_long_wavelengths": 0.188, "birefringence_at_589_nm": 0.701, "abbe_number": null, "onset_of_direct_absorption_at_1_per_μm_eV": 1.49, "onset_above_band_gap_eV": 0.07, "onset_of_direct_absorption_at_10_per_μm_eV": 1.49, "direct_absorption_at_589_nm_per_μm": 9.9, "efficiency_of_an_ideal_solar_cell_0.5_μm_thick_by_direct_absorption_percent": 30.2}, "ground_state": {"method": "r²SCAN", "program": "dft", "energy_above_hull_meV_per_atom": 48, "magnetic_order": "antiferromagnetic", "kind_of_order_is_decided_in_this_method": false}, "notes_on_the_results": {"notes": ["Every transition is moved up by 1.16 eV, which makes the least direct gap 1.49 eV, as in HSE06. The band gap in HSE06 is 1.42 eV, and without phonons nothing is absorbed between the two.", "The transition across r²SCAN's least direct gap is weak: its Kane energy 2|p|²/m is 0.11 eV, as a mean over polarisations (0.09 across c and 0.16 along c). That is summed over the 2 transitions within about 0.03 eV of the lowest. No transition at that point up to 3.0 eV higher has a mean Kane energy of 1 eV. But absorption is strong just above that gap, so the transition across the least direct gap doesn't describe the edge.", "Up to 8 eV, the mean ε₂, smoothed by 0.1 eV, has peaks of 29 at 1.6 eV, 3.6 at 2.5 eV, 2.5 at 3.2 eV and 9.7 at 6.7 eV.", "Light of 589 nm lies above the direct gap, so the index there is the real part of a complex one, which we haven't tested and which can change fast with the wavelength. The mean index rises by 1.5328 from 656 to 486 nm, for an Abbe number of 0.6, which doesn't count, since the crystal absorbs at or near those wavelengths.", "Sunlight (AM1.5G) offers 32.0 mA/cm² above the band gap of 1.42 eV, of which a film 500 nm thick on a mirror, with no reflection at its front, absorbs 29.3 by direct transitions. With only the radiative loss of a perfect absorber with that gap, a film's efficiency would be 30.2%. That is as uncertain as the absorption near the edge.", "The shift exceeds the gap that it corrects, so the strength of the absorption near the edge is uncertain. Where that absorption is strong, the index is uncertain too, even at long wavelengths. In a magnet one shift for all transitions is crude, and those within an ion's own shell, which colour many such crystals, are missing. If p, d or f levels of Pt form a band edge, spin–orbit coupling mixes them, which can brighten a weak or forbidden transition, though not one that parity forbids.", "HSE06 can hold up moments and open a false gap in a compound of a 4d or 5d metal that is really a metal, as many ruthenates and molybdates are.", "The remaining notes are on the crystal's structure and ground state.", "The magnetic order is undecided, since the lowest states are too close to rank with confidence.", "The gap depends on the order: in r²SCAN and on the same k-points, another state, with a net moment of 1.0 μB per formula unit, has a gap that is 0.12 eV narrower.", "The ground state's band edges weren't searched for again with spin–orbit coupling, so its gap with that may be too wide.", "Without a U, the gap in r²SCAN of a compound with moments on an open d shell can be several times too narrow."]}, "run_times": {"this_property": ["HSE06 single point with band energies (36 atoms, 32 k-points, bands at 5 k-points, spin-polarised): 2.2 min on 32 vCPUs (Intel Xeon).", "r²SCAN single point with independent-particle optics (36 atoms, 100 k-points, 50-point k-mesh for the optics, 304 bands, k·p interpolation between the k-points, spin-polarised): 2.6 min on 16 vCPUs (Intel Xeon).", "r²SCAN single point with independent-particle optics (36 atoms, 100 k-points, 1 k-point for the optics, 81 empty bands, spin-polarised): 74 s on 16 vCPUs (Intel Xeon).", "Together these used 2.2 vCPU-hours."]}}